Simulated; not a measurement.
{"formula": "LiB(OH)4", "space_group": "Pbca", "property": "spin–orbit splittings at the band edges", "method": {"name": "r²SCAN with spin–orbit coupling", "program": "dft", "known_error": "In our tests on 11 semiconductors with no atom heavier than tellurium, r²SCAN's split-off energies were typically 5% under the measured ones (in Carrier and Wei, arXiv:cond-mat/0403409), while its gaps are usually too narrow, and its spin splittings have had only one test against measurement (Sakano et al., arXiv:1205.3005)."}, "notes": ["The bands, and so the gap, were made self-consistent with spin–orbit coupling, with no atom moved.", "The crystal has an inversion, which with time reversal keeps every level twofold, so no band's spins are split.", "The remaining notes are on the crystal's structure and ground state.", "The gap in r²SCAN is typically 20 to 30% too narrow, by our tests."], "structure": {"cell": {"a": 7.851, "b": 8.479, "c": 9.143}, "sites": [["Li", "8c", 0.1295, 0.1259, 0.1982], ["H", "8c", -0.0128, 0.6141, 0.7551], ["H", "8c", 0.0797, 0.2157, 0.9264], ["H", "8c", 0.1048, 0.5343, 0.0871], ["H", "8c", 0.139, 0.6077, 0.4658], ["B", "8c", 0.1716, 0.6622, 0.9076], ["O", "8c", 0.0667, 0.6921, 0.429], ["O", "8c", 0.0738, 0.5578, 0.8123], ["O", "8c", 0.162, 0.2079, 0.8455], ["O", "8c", 0.2085, 0.5797, 0.0458]], "relaxed_in": "r²SCAN", "starting_structure": "a measured one from the Crystallography Open Database"}, "values": {"r²SCAN_gap_without_the_coupling_eV": 6.24, "r²SCAN_gap_with_the_coupling_eV": 6.24, "valence_top_at": "Γ", "conduction_bottom_at": "Γ", "valence_spin_splitting_meV": 0, "valence_spin_splitting_coefficient_α_eV_Å": 0, "conduction_spin_splitting_meV": 0, "conduction_spin_splitting_coefficient_α_eV_Å": 0}, "ground_state": {"method": "r²SCAN", "program": "dft", "energy_above_hull_meV_per_atom": 0, "magnetic_order": "none"}, "notes_on_the_results": {"notes": ["Without the coupling, neither edge is a threefold level that lies clear of the other bands, so no split-off energy is given."]}, "run_times": {"this_property": ["r²SCAN+SOC single point with band energies (80 atoms, 3×3×3 k-mesh, with a search for the band edges over many further k-points): 34 s on 16 vCPUs (AMD EPYC)."]}}